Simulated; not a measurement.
{"formula": "Y5RhZn4", "space_group": "P4/mmm", "property": "relaxed structure and formation energy", "method": {"name": "r²SCAN", "program": "dft", "known_error": "On alloys and other crystals with few anions or none in our tests, it missed measured formation enthalpies by 0.05 eV per atom and volumes by 1.5% on average. Its competing phases and elements may have used any of our builds. Put on one zero, their energies agreed within 0.13 meV per atom in nine of ten, but about one magnetic run in fifty ended in another state."}, "notes": ["A learned potential took the relaxation's first steps, and DFT finished it. No distortion of lower symmetry was looked for, except any that an order of spins or orbitals brings, so the crystal may be unstable against one.", "The hull is built from a list of measured and predicted phases of these elements, in the same method. Most of those were relaxed by a learned potential and then loosely by DFT, which in a few left the potential's cell as it was.", "In our tests the cohesive energies of 22 transition metals missed by 0.4 eV per atom on average, and a compound carries its elements' errors in proportion.", "The states at the Fermi level are averaged over about 0.1 eV.", "A label such as Y1 counts that element's sites, in the structure's order.", "The formation energy is relative to hcp Y (ferromagnetic in r²SCAN, unlike the real metal; the moments lower that metal by about 40 meV per Y atom), fcc Rh and hcp Zn.", "Our list of phases has no other structure of this formula, so none was compared."], "structure": {"cell": {"a": 3.533, "c": 17.681}, "sites": [["Y", "1a", 0, 0, 0], ["Y", "2g", 0, 0, 0.2032], ["Y", "2g", 0, 0, 0.4073], ["Rh", "1d", 0.5, 0.5, 0.5], ["Zn", "2h", 0.5, 0.5, 0.1019], ["Zn", "2h", 0.5, 0.5, 0.3031]], "relaxed_in": "r²SCAN", "before_relaxation": {"source": "a calculated one from the Alexandria database", "space_group": "P4/mmm", "cell": {"a": 3.56, "c": 17.686}, "sites": [["Y", "1a", 0, 0, 0], ["Y", "2g", 0, 0, 0.2029], ["Y", "2g", 0, 0, 0.4079], ["Rh", "1d", 0.5, 0.5, 0.5], ["Zn", "2h", 0.5, 0.5, 0.1018], ["Zn", "2h", 0.5, 0.5, 0.3025]]}}, "values": {"formation_energy_eV_per_atom": -0.485, "energy_above_hull_meV_per_atom": 11, "cohesive_energy_eV_per_atom": 3.68, "band_gap_eV": 0.0, "states_at_fermi_level_per_eV_per_atom": 0.76, "unenhanced_sommerfeld_coefficient_mJ_per_K2_per_mol_of_atoms": 1.8, "density_g_per_cm3": 6.09, "volume_Å3_per_atom": 22.07, "magnetic_order": "none", "dimensions_of_bonding": 3, "is_polar": false, "nearest_neighbours_Å": {"Y–Rh": 2.99, "Y–Zn": 3.06}, "neighbours": {"Y1": "8 Zn at 3.08 Å and 6 Y (4 at 3.53 and 2 at 3.59 Å)", "Y2": "8 Zn (4 at 3.06 and 4 at 3.07 Å) and 6 Y (4 at 3.53, 1 at 3.59 and 1 at 3.61 Å)", "Y3": "4 Rh at 2.99 Å, 4 Zn at 3.10 Å and 6 Y (1 at 3.28, 4 at 3.53 and 1 at 3.61 Å)", "Rh": "8 Y at 2.99 Å and 2 Zn at 3.48 Å", "Zn1": "8 Y (4 at 3.07 and 4 at 3.08 Å)", "Zn2": "8 Y (4 at 3.06 and 4 at 3.10 Å) and 1 Rh at 3.48 Å"}, "shortest_distances_of_other_pairs_Å": {"Rh–Rh": 3.53, "Zn–Zn": 3.53}, "lowest_mixture_of_other_formulas": [{"formula": "Y6RhZn5", "space_group": "Cmmm", "share_of_atoms": 0.873, "formation_energy_eV_per_atom": -0.479, "structure_is_from": "Alexandria"}, {"formula": "Y5Rh3", "space_group": "P4/ncc", "share_of_atoms": 0.073, "formation_energy_eV_per_atom": -0.737, "structure_is_by_analogy": true}, {"formula": "YZn2", "space_group": "Imma", "share_of_atoms": 0.054, "formation_energy_eV_per_atom": -0.453, "structure_is_by_analogy": true}], "energy_above_that_mixture_meV_per_atom": 11}, "notes_on_the_results": {"notes": ["The relaxed crystal is itself among the listed phases, one from Alexandria.", "No lower state came from starting with parallel or opposed spins. The first, coarse run had moments, which died in the relaxation."]}, "run_times": {"relaxation_and_ground_state": ["The learned potential PET-MAD, first guess at the structure, which DFT may not use (10 atoms): 12 s on 4 vCPUs (AMD EPYC).", "r²SCAN single point, 16 runs (10 atoms): from 9 s (144 k-points, light settings) to 28 s (144 k-points, spin-polarised, light settings) on 4 vCPUs (AMD EPYC), summing to 4.6 min.", "r²SCAN single point, 5 runs (20 atoms, spin-polarised, light settings): from 10 s (81 k-points) to 17 s (98 k-points) on 16 vCPUs (AMD EPYC), summing to 64 s.", "r²SCAN relaxation, 2 runs (10 atoms, 256 k-points, spin-polarised, 4 steps): 22 to 28 s each on 16 vCPUs (AMD EPYC).", "r²SCAN single point with band energies (10 atoms, 256 k-points, bands at 130 k-points): 10 s on 16 vCPUs (AMD EPYC).", "Together these used 52 vCPU-minutes."]}}